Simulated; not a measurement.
{"formula": "MgMn2Br6", "space_group": "C2/m", "property": "effective masses", "method": {"name": "r²SCAN+U+rVV10 without spin–orbit coupling or phonons, as the bare bands' conductivity masses, averaged over each edge's carriers at 300 K", "program": "The DFT code and BoltzTraP2 26.3.1", "known_error": "We have no test on magnets, whose masses depend strongly on the functional and the U."}, "notes": ["A carrier's mass is the harmonic mean over directions.", "The distance to the next band is the least at one k-point, among the states within 0.1 eV of the edge.", "The moments are held in their order, which a real crystal may have lost at 300 K. Another order, even of nearly the same energy, can halve or double a heavy mass.", "Values are capped at 50 mₑ. A heavier mass is only rough, and the interpolation's noise can make it far too light.", "These masses can depend strongly on the U, and with the same U two codes differed by a quarter in one of our tests. Real carriers in such a crystal may hop as small polarons, which are left out.", "The remaining notes are on the crystal's structure and ground state.", "In our tests on five chlorides and bromides, the gap in r²SCAN with a U was up to 1.5 eV too narrow.", "r²SCAN+U+rVV10 can choose the wrong magnetic order, or give one to a crystal that really has none."], "values": {"electron_mass_mₑ": 2.0, "electron_masses_by_direction_mₑ": {"along b": 0.66, "at 9° from [10−1]": "over 50", "at 31° from the normal to the ab plane": "over 50"}, "electron_mass_within_layers_mₑ": 1.3, "electron_density_of_states_mass_mₑ": 4.2, "effective_density_of_conduction_states_at_300_K_per_cm3": 2.2e+20, "distance_to_the_next_conduction_band_of_its_spin_eV": 0.21, "hole_mass_mₑ": 1.8, "hole_masses_by_direction_mₑ": {"along b": 0.63, "along a": 21, "normal to the ab plane": "over 50"}, "hole_mass_within_layers_mₑ": 1.2, "hole_density_of_states_mass_mₑ": 4.5, "effective_density_of_valence_states_at_300_K_per_cm3": 2.4e+20, "distance_to_the_next_valence_band_of_its_spin_eV": 0.03}, "structure": {"cell": {"a": 16.757, "b": 3.85, "c": 7.688, "beta": 103.1}, "sites": [["Mg", "2a", 0, 0, 0], ["Mn", "4i", 0.3337, 0, 0.6672], ["Br", "4i", 0.1638, 0, 0.0865], ["Br", "4i", 0.1684, 0, 0.5789], ["Br", "4i", 0.4987, 0, 0.7576]], "relaxed_in": "r²SCAN+U+rVV10 (U = 1.7 eV on Mn)", "starting_structure": "a calculated one from the Alexandria database"}, "ground_state": {"method": "r²SCAN+U+rVV10", "program": "dft", "energy_above_hull_meV_per_atom": 0, "magnetic_order": "antiferromagnetic"}, "notes_on_the_results": {"notes": ["Electrons: 0.66 mₑ along b, 150 at 9° from [10−1] and 240 at 31° from the normal to the ab plane, with a harmonic mean of 1.96. Within the layers the mass runs from 0.66 mₑ along b to 230 at 22° from [101], with a harmonic mean of 1.31, or 1.30 with the heavier counted as 50. Their density-of-states mass, with all bands and valleys, is 4.24 mₑ. At the edge's own wavevector, the next band of its spin lies 0.25 eV higher. Among the states within 0.1 eV of the edge, that vertical distance falls to about 0.21 eV.", "Holes: 0.63 mₑ along b, 21.4 along a and 480 normal to the ab plane, with a harmonic mean of 1.83. Within the layers the mass runs from 0.63 mₑ along b to 46.2 at 22° from [101], with a harmonic mean of 1.24. Their density-of-states mass, with all bands and valleys, is 4.55 mₑ. At the edge's own wavevector, the next band of its spin lies 0.08 eV lower. Among the states within 0.1 eV of the edge, that vertical distance falls to about 0.03 eV.", "The magnetic cell is twice as large as the crystal's primitive cell. That folds the bands, so the next band can be the same one, brought from another wavevector."]}, "run_times": {"this_property": ["r²SCAN+U+rVV10 single point with band energies, 5 runs (18 atoms, 80 k-points, spin-polarised): from 31 s (bands at 43 k-points) to 2.5 min (bands at 320 k-points) on 16 vCPUs (Intel Xeon), summing to 7.8 min.", "BoltzTraP2, band interpolation and Boltzmann transport (18 atoms, 14 bands, 472 irreducible k-points): 6 s on 4 vCPUs (Intel Xeon).", "Together these used 2.1 vCPU-hours."]}}